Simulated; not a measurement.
{"material": "amorphous SiO₂/largely crystalline HfO₂ with an oxide layer of 75% Cs and 25% Mg", "family": "dipole layers between amorphous silica and largely crystalline hafnia", "design": {"dopant": "Cs", "codopant": "Mg", "share": 25}, "added_cations_1e14_per_cm2": {"Cs": 5.44, "Mg": 1.81}, "method": "Learned potentials made this structure. NEP89 quenched the two films, and PET-MAD relaxed them, and then, with every mass set to 25 u, melted the middle of the stack at 5000 K, held it at 3200 K for 4.5 ps, cooled it to 1400 K in 9 ps and then to 100 K, and relaxed it. r²SCAN at 500 eV (PAW, Γ point, dipole correction) then relaxed it for up to 12 steps, towards 0.12 eV/Å. Atoms tagged 0 stayed where the potentials put them, and those tagged 2 moved as one body. The undoped stacks' and crystalline oxides' values were calculated beforehand in the DFT code, with the same PAW files. A threshold shift is the vacuum step of a blank, which is the same stack with a layer of HfO₂, less this stack's.", "check_against_measurements": "This method missed its check: for six elements, differences between mean shifts were 0.32 V off, where 0.25 was allowed and predicting no change gives 0.44. That supports a large change's direction, and not its size. The other quantities are unchecked. No measured shift was compared for Cs.", "limits": "There is no silicon channel, gate metal or fixed charge, and the layer was put at the interface by hand. The potentials have no explicit long-range electrostatics. PET-MAD's energies favour large dipoles more than r²SCAN's do, so it probably exaggerates differences between layers. The slab's free faces can set its gap. The melt's height is fixed by an assumed volume for each oxide, which the added thickness mostly repeats.", "note": "This is one small glass. Its step scatters from glass to glass by 0.6 to 1.2 V, depending on the layer, so only the mean of many is a prediction. A state's shares are as the DFT code divides it among the atoms, and another division would give other shares.", "zero_of_the_shifts": "The blank only adds HfO₂ to HfO₂, which should shift nothing, yet its vacuum step lies 0.26 ± 0.05 V from that of the stack with no layer, for an unknown cause. So the zero of these shifts is unsure by about that much, and those from the blank were mostly more negative than the measured ones.", "threshold_shift_of_all_cells_V": {"mean": -1.752, "standard_error": 0.116, "cells": 122, "mean_from_the_stack_with_no_layer": -1.481}, "r2SCAN": {"vacuum_step_hafnia_less_silica_eV": 0.507, "slab_gap_eV": 3.563, "highest_filled_state_shares": {"O": 0.95, "Si": 0.0, "Hf": 0.04, "Cs": 0.01, "Mg": 0.0}, "lowest_empty_state_shares": {"O": 0.64, "Si": 0.12, "Hf": 0.12, "Cs": 0.12, "Mg": 0.01}, "threshold_shift_V": -2.167, "largest_force_left_eV_per_angstrom": 0.182, "dopants": {"Cs": {"effective_coordination_number": 7.27, "oxygen_bond_angstrom": 3.166, "share_of_its_oxygens_on_Si": 0.56, "share_of_its_oxygens_on_Hf": 0.53}, "Mg": {"effective_coordination_number": 4.16, "oxygen_bond_angstrom": 1.996, "share_of_its_oxygens_on_Si": 0.67, "share_of_its_oxygens_on_Hf": 0.56}}, "Si_O_Si_bridges": 44, "oxygens_on_one_Si": 8, "O_O_bonds": 0}, "structure_from_the_learned_potentials": {"cell_angstrom": [10.5, 10.5, 30.0], "elements": "O O O O O O Si O O O O Si O Si O O O O O O Si Si O O O Si O O Si Si O O Si O O O Si Si O O O Si O Si O Si O O O O O Si Si Si O O Si Si O Si O Si O Si O O O Si O O O Si O Hf Hf O O Hf O Hf Hf O O Hf O O Hf O O O O O Hf Hf Hf O O O O O O Hf O Hf O O O Hf O Hf O Hf Hf Hf O O Hf O O O O O O Hf O O O O O O O O Hf O O O Hf Hf O O Hf Hf O O O Cs O O Mg Cs O Cs Cs Mg O Cs Cs", "tags": "0111001010010010101010111001010000101100101101000110011100100100110111011222112211222222211111112221222212221112211111212111122211211221212221111111111111111", "positions_angstrom": [[5.513, 0.102, 5.627], [9.659, 0.615, 9.896], [0.119, 6.429, 12.254], [6.377, 6.98, 10.251], [1.048, 9.253, 6.391], [4.401, 6.578, 8.516], [4.331, 3.528, 9.826], [0.268, 1.223, 5.586], [5.782, 0.676, 12.87], [9.171, 1.807, 7.572], [7.974, 6.078, 5.458], [7.458, 4.626, 16.893], [6.774, 4.021, 6.436], [9.333, 6.546, 8.2], [8.177, 0.274, 12.018], [2.059, 8.61, 8.705], [9.617, 8.725, 11.155], [5.366, 3.629, 8.518], [9.404, 6.478, 9.823], [2.837, 3.448, 9.078], [5.174, 7.645, 9.406], [8.251, 4.642, 6.237], [4.36, 4.949, 10.745], [8.101, 6.722, 12.121], [6.658, 5.01, 18.302], [6.03, 10.327, 8.641], [4.247, 4.987, 6.474], [6.381, 0.095, 10.187], [10.263, 1.562, 8.725], [2.512, 8.425, 10.218], [8.074, 7.434, 7.645], [4.642, 2.486, 6.219], [9.298, 1.867, 5.952], [9.106, 3.44, 5.515], [0.198, 0.367, 12.347], [2.879, 0.58, 6.126], [6.6, 10.387, 11.811], [1.561, 5.91, 11.672], [4.71, 0.629, 8.101], [7.489, 8.835, 5.531], [2.727, 0.817, 13.116], [4.408, 0.924, 6.511], [1.848, 6.989, 10.528], [1.774, 0.552, 11.91], [7.22, 0.104, 7.588], [4.303, 5.301, 12.333], [5.75, 8.758, 8.404], [9.016, 5.047, 7.626], [2.831, 7.26, 6.57], [1.79, 1.782, 10.85], [2.039, 9.638, 11.129], [1.318, 0.357, 6.507], [1.547, 7.996, 7.297], [1.593, 3.178, 10.09], [2.822, 5.957, 12.697], [1.369, 4.407, 11.128], [7.268, 7.373, 6.212], [4.265, 6.544, 6.894], [6.466, 8.789, 12.185], [5.257, 3.793, 6.905], [1.049, 0.831, 8.044], [6.586, 7.236, 11.839], [5.643, 7.14, 6.251], [7.098, 10.354, 5.976], [4.663, 2.432, 10.902], [4.117, 8.313, 10.438], [0.276, 7.023, 7.58], [9.558, 10.348, 11.332], [5.466, 6.41, 12.663], [0.176, 3.021, 9.301], [8.124, 0.929, 5.314], [9.462, 7.126, 11.32], [0.544, 2.493, 18.893], [0.481, 1.896, 24.255], [0.482, 7.151, 24.253], [5.734, 3.049, 24.677], [4.517, 4.069, 13.345], [4.511, 3.843, 15.404], [9.235, 8.301, 24.678], [9.232, 9.736, 23.149], [0.387, 0.773, 20.507], [2.687, 4.109, 16.359], [2.226, 8.299, 24.679], [7.481, 7.152, 24.258], [7.481, 0.647, 22.669], [3.981, 0.647, 22.667], [2.232, 4.485, 23.157], [5.732, 8.3, 24.686], [9.232, 5.858, 24.627], [5.594, 4.696, 21.002], [8.907, 3.979, 17.252], [0.204, 7.632, 19.475], [3.925, 0.828, 20.576], [1.881, 8.786, 19.185], [7.501, 0.876, 20.532], [9.211, 10.055, 21.048], [7.485, 3.373, 22.862], [3.982, 5.898, 22.671], [0.485, 5.89, 22.674], [5.195, 7.334, 19.474], [0.483, 3.364, 22.864], [3.981, 7.149, 24.258], [5.729, 0.609, 24.623], [2.23, 9.734, 23.148], [2.16, 9.924, 21.017], [0.481, 8.614, 22.855], [2.234, 5.857, 24.628], [5.733, 4.49, 23.152], [2.492, 7.239, 20.504], [5.68, 3.498, 19.422], [7.443, 2.571, 19.096], [5.731, 9.737, 23.154], [9.235, 4.487, 23.156], [9.303, 3.451, 19.191], [6.398, 3.627, 16.128], [5.852, 8.662, 17.032], [2.285, 3.396, 19.41], [5.63, 9.908, 20.987], [2.23, 3.046, 24.685], [3.906, 4.923, 18.937], [3.982, 3.372, 22.867], [7.589, 6.046, 16.156], [2.331, 4.672, 21.024], [4.137, 6.128, 20.605], [1.246, 5.115, 18.684], [9.23, 0.606, 24.622], [3.982, 8.62, 22.869], [0.481, 0.64, 22.67], [9.253, 2.023, 20.665], [9.556, 4.853, 20.601], [7.48, 5.899, 22.674], [2.189, 1.951, 20.805], [5.532, 9.212, 18.859], [9.232, 3.048, 24.682], [5.73, 5.858, 24.626], [2.334, 7.713, 17.493], [7.482, 1.903, 24.251], [0.745, 6.052, 20.453], [7.481, 8.621, 22.867], [2.23, 0.604, 24.62], [3.98, 1.899, 24.253], [2.928, 5.808, 17.393], [5.685, 1.943, 20.794], [7.188, 10.321, 18.899], [3.988, 2.366, 18.968], [7.752, 3.472, 10.528], [4.505, 5.947, 16.22], [0.693, 10.298, 18.8], [4.348, 1.936, 12.926], [4.167, 8.96, 14.558], [3.735, 10.059, 18.93], [7.136, 0.811, 15.952], [10.127, 7.074, 16.139], [6.034, 6.77, 17.069], [4.325, 2.002, 15.063], [7.987, 7.382, 20.239], [1.564, 1.33, 16.076]]}, "structure_after_r2SCAN": {"cell_angstrom": [10.5, 10.5, 30.0], "elements": "O O O O O O Si O O O O Si O Si O O O O O O Si Si O O O Si O O Si Si O O Si O O O Si Si O O O Si O Si O Si O O O O O Si Si Si O O Si Si O Si O Si O Si O O O Si O O O Si O Hf Hf O O Hf O Hf Hf O O Hf O O Hf O O O O O Hf Hf Hf O O O O O O Hf O Hf O O O Hf O Hf O Hf Hf Hf O O Hf O O O O O O Hf O O O O O O O O Hf O O O Hf Hf O O Hf Hf O O O Cs O O Mg Cs O Cs Cs Mg O Cs Cs", "tags": "0111001010010010101010111001010000101100101101000110011100100100110111011222112211222222211111112221222212221112211111212111122211211221212221111111111111111", "positions_angstrom": [[5.513, 0.102, 5.627], [9.663, 0.601, 9.883], [0.164, 6.416, 12.21], [6.402, 6.978, 10.23], [1.048, 9.253, 6.391], [4.401, 6.578, 8.516], [4.332, 3.536, 9.82], [0.268, 1.223, 5.586], [5.834, 0.728, 12.767], [9.171, 1.807, 7.572], [7.974, 6.078, 5.458], [7.845, 4.78, 16.454], [6.774, 4.021, 6.436], [9.333, 6.546, 8.2], [8.226, 0.243, 12.022], [2.059, 8.61, 8.705], [9.666, 8.711, 11.128], [5.366, 3.629, 8.518], [9.425, 6.473, 9.812], [2.837, 3.448, 9.078], [5.189, 7.638, 9.406], [8.251, 4.642, 6.237], [4.375, 4.939, 10.748], [8.132, 6.721, 12.095], [7.171, 5.344, 17.868], [6.03, 10.327, 8.641], [4.247, 4.987, 6.474], [6.441, 0.106, 10.16], [10.263, 1.562, 8.725], [2.53, 8.385, 10.212], [8.074, 7.434, 7.645], [4.642, 2.486, 6.219], [9.298, 1.867, 5.952], [9.106, 3.44, 5.515], [0.232, 0.357, 12.33], [2.879, 0.58, 6.126], [6.652, 10.37, 11.774], [1.601, 5.871, 11.659], [4.71, 0.629, 8.101], [7.489, 8.835, 5.531], [2.761, 0.871, 13.034], [4.408, 0.924, 6.511], [1.923, 6.917, 10.487], [1.802, 0.53, 11.858], [7.22, 0.104, 7.588], [4.34, 5.285, 12.348], [5.75, 8.758, 8.404], [9.016, 5.047, 7.626], [2.831, 7.26, 6.57], [1.778, 1.713, 10.75], [2.04, 9.577, 11.144], [1.318, 0.357, 6.507], [1.547, 7.996, 7.297], [1.594, 3.153, 10.077], [2.846, 5.914, 12.698], [1.398, 4.351, 11.154], [7.268, 7.373, 6.212], [4.265, 6.544, 6.894], [6.494, 8.787, 12.148], [5.257, 3.793, 6.905], [1.049, 0.831, 8.044], [6.618, 7.229, 11.824], [5.643, 7.14, 6.251], [7.098, 10.354, 5.976], [4.667, 2.414, 10.864], [4.137, 8.32, 10.43], [0.276, 7.023, 7.58], [9.597, 10.326, 11.315], [5.496, 6.406, 12.628], [0.171, 3.025, 9.293], [8.124, 0.929, 5.314], [9.495, 7.114, 11.31], [0.956, 2.737, 18.398], [0.94, 2.171, 23.732], [0.941, 7.426, 23.73], [6.193, 3.324, 24.154], [4.592, 4.038, 13.316], [4.736, 3.758, 15.399], [9.694, 8.575, 24.155], [9.692, 10.011, 22.626], [0.844, 1.065, 19.99], [3.011, 4.012, 16.462], [2.686, 8.573, 24.156], [7.94, 7.427, 23.735], [7.94, 0.922, 22.146], [4.44, 0.921, 22.144], [2.691, 4.76, 22.633], [6.191, 8.575, 24.163], [9.691, 6.133, 24.104], [6.036, 4.957, 20.476], [9.311, 4.158, 16.752], [0.624, 7.917, 19.032], [4.405, 1.103, 20.036], [2.316, 9.055, 18.72], [7.967, 1.114, 20.008], [9.661, 10.325, 20.512], [7.944, 3.648, 22.339], [4.441, 6.173, 22.148], [0.944, 6.164, 22.151], [5.649, 7.609, 19.073], [0.942, 3.638, 22.341], [4.44, 7.424, 23.735], [6.188, 0.884, 24.1], [2.69, 10.009, 22.625], [2.613, 10.201, 20.484], [0.941, 8.888, 22.332], [2.693, 6.131, 24.105], [6.192, 4.764, 22.629], [2.926, 7.501, 19.981], [6.161, 3.753, 18.909], [7.918, 2.816, 18.622], [6.19, 10.012, 22.631], [9.694, 4.762, 22.632], [9.75, 3.73, 18.731], [6.659, 3.672, 16.036], [6.315, 8.745, 16.548], [2.735, 3.648, 18.775], [6.117, 10.181, 20.444], [2.689, 3.32, 24.162], [4.316, 5.271, 18.401], [4.441, 3.647, 22.344], [7.824, 6.066, 15.497], [2.77, 4.925, 20.466], [4.561, 6.371, 20.114], [1.557, 5.387, 18.205], [9.69, 0.881, 24.099], [4.442, 8.895, 22.346], [0.94, 0.914, 22.147], [9.711, 2.303, 20.188], [9.982, 5.124, 20.15], [7.94, 6.174, 22.151], [2.675, 2.211, 20.196], [6.006, 9.419, 18.364], [9.691, 3.323, 24.158], [6.189, 6.133, 24.103], [2.684, 7.987, 16.98], [7.941, 2.178, 23.728], [1.178, 6.322, 19.999], [7.94, 8.895, 22.344], [2.689, 0.879, 24.097], [4.44, 2.174, 23.729], [3.153, 6.056, 16.961], [6.141, 2.212, 20.279], [7.67, 10.537, 18.349], [4.496, 2.651, 18.407], [7.683, 3.398, 10.836], [4.66, 6.006, 15.686], [1.101, 10.54, 18.277], [4.393, 1.963, 12.884], [4.223, 9.136, 14.484], [4.214, 10.287, 18.4], [7.45, 0.94, 15.497], [9.877, 8.026, 16.33], [6.297, 6.837, 16.479], [4.518, 1.952, 14.933], [8.396, 7.606, 19.815], [1.513, 1.561, 15.731]]}, "run_times": ["melt and quench of 2 cells with the learned potential PET-MAD, 64 runs (157 atoms): 2,923 to 5,324 s each on 4 vCPUs (AMD EPYC, Intel Xeon).", "r²SCAN relaxation, 126 runs (157 atoms): 111 to 1,093 s each on 16 vCPUs (AMD EPYC, Intel Xeon).", "HSE06 single point, 4 runs (157 atoms): 379 to 848 s each on 16 vCPUs (AMD EPYC, Intel Xeon)."]}